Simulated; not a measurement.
{"material": "amorphous Al₅₀Sr₃₂Ti₁₈ oxide", "nominal_atomic_percent": {"Al": 20.58, "O": 58.85, "Sr": 13.17, "Ti": 7.41}, "how_its_cells_were_made": "The learned potential PET-MAD-S 1.6 cooled 6 melts of about 97 atoms (starting temperature 3400 to 4200 K) at 75 to 92 K/ps, with its pressure corrected to DFT's, to 45% of their starting temperature, and then to 300 K in a few ps. VASP, in r²SCAN+rVV10 without spin, then relaxed each glass's atoms and volume at 0 K. Springs kept the hot anions from pairing. So fast a quench leaves more disorder than a real glass has, and the composition may really crystallise or unmix.", "cell": "Number 5 of 6. One cell's values scatter about the glass's.", "atoms_in_the_cell": {"Al": 20, "O": 57, "Sr": 13, "Ti": 7}, "structure": {"method": "A learned potential's quench, last relaxed in r²SCAN+rVV10 by our DFT code.", "cubic_cell_side_angstrom": 11.132, "positions_angstrom": {"Al": [[8.42, 7.86, 5.81], [10.89, 6.76, 0.94], [3.34, 10.72, 7.32], [10.93, 7.94, 7.38], [1.09, 5.22, 8.21], [7.91, 6.61, 1.43], [6.81, 6.25, 3.78], [1.28, 10.41, 5.43], [0.76, 10.06, 9.34], [9.48, 4.31, 2.37], [9.52, 3.95, 8.44], [5.21, 6.8, 0.01], [5.61, 0.74, 4.05], [7.5, 0.48, 2.1], [6.71, 10.78, 10.81], [0.5, 1.06, 10.74], [3.56, 4.74, 7.54], [2.59, 6.79, 10.26], [4.32, 4.45, 4.64], [8.89, 2.28, 0.01]], "O": [[10.72, 0.35, 9.29], [8.55, 3.57, 1.1], [4.55, 9.55, 7.86], [10.34, 1.54, 0.66], [1.63, 2.23, 10.17], [0.79, 6.52, 7.11], [3.85, 2.9, 1.25], [0.85, 0.92, 5.5], [2.97, 10.0, 5.77], [6.42, 10.38, 1.38], [6.55, 10.28, 3.84], [5.47, 5.21, 3.55], [9.94, 3.4, 3.76], [9.21, 7.21, 0.46], [3.74, 5.93, 0.14], [8.19, 5.52, 2.85], [7.94, 4.87, 8.5], [0.35, 9.01, 6.06], [1.97, 3.99, 7.22], [9.28, 8.49, 4.35], [1.67, 1.49, 2.08], [6.94, 7.62, 2.58], [2.89, 3.71, 3.88], [4.11, 0.7, 3.18], [8.91, 0.6, 5.28], [6.14, 3.04, 10.37], [10.95, 4.61, 9.2], [10.9, 8.69, 8.96], [1.04, 6.54, 10.94], [2.73, 5.74, 8.81], [5.56, 7.54, 9.53], [2.9, 8.49, 9.95], [4.94, 3.72, 8.02], [7.8, 9.47, 6.19], [10.83, 5.21, 1.76], [4.32, 8.69, 3.47], [11.12, 8.22, 1.93], [3.89, 5.52, 5.99], [0.98, 9.89, 3.72], [1.91, 10.65, 8.22], [4.89, 8.4, 0.76], [8.93, 10.77, 2.68], [8.75, 2.63, 9.41], [7.71, 1.0, 0.38], [5.06, 10.81, 10.22], [7.81, 9.84, 9.87], [9.98, 3.4, 6.86], [1.05, 10.5, 11.08], [0.78, 6.84, 4.21], [6.89, 2.04, 7.56], [7.05, 6.92, 5.34], [9.3, 7.33, 7.16], [3.74, 1.3, 7.59], [5.52, 0.49, 5.78], [5.25, 3.05, 5.25], [6.68, 6.0, 0.41], [6.8, 1.71, 3.14]], "Sr": [[8.66, 0.13, 7.94], [2.52, 10.02, 1.87], [3.97, 1.9, 10.06], [8.18, 2.94, 5.32], [10.8, 1.16, 3.37], [9.74, 9.82, 0.43], [1.6, 4.15, 0.52], [8.09, 7.28, 9.29], [2.51, 7.54, 5.67], [5.45, 9.06, 5.7], [0.6, 4.45, 5.09], [6.12, 3.77, 1.54], [0.92, 1.86, 7.68]], "Ti": [[6.78, 3.47, 8.83], [4.57, 9.08, 9.61], [5.2, 2.01, 6.74], [11.09, 8.32, 3.76], [3.13, 2.21, 2.72], [8.34, 10.27, 4.51], [5.65, 8.92, 2.35]]}}, "density": {"method": "The volume that VASP's r²SCAN+rVV10 gave after the learned potential's quench.", "known_error": "It was 4% from the measured density (root mean square) in 45 oxide glasses and dense films.", "g_per_cm3": 3.52}, "thermal_conductivity": {"method": "Calculated by the harmonic theory of Allen and Feldman, in r²SCAN+rVV10 without spin, by our plane-wave PAW DFT code. That relaxed the cell's atoms again at its volume, to 0.003 eV/Å, and found its force constants by perturbation theory, at 500 eV and Γ. They were interpolated to 4×4×4 wavevectors, with the long-ranged forces of the Born charges. A mode's diffusivity sums its couplings to the others by the heat flux, and we gave that sum's delta function a Gaussian's standard deviation of 1.2 meV, which is four spacings of the lower half of the modes. The modes have Bose–Einstein statistics, and the structure is frozen at every temperature. Anharmonicity, the long free paths of sound waves, any electrons' heat and a film's interfaces are left out.", "known_error": "It usually reads low, and it failed its check on films. For about 55 bulk oxide glasses at room temperature, it gave a median 0.8 of the measured value, and 0.65 to 1.1 for eight in ten. About a quarter of those were measured as diffusivities, which we multiplied by our own heat capacities. For 19 oxide and nitride films the median was 0.8 too, but that range was 0.5 to 1.6, and it predicted the changes between one laboratory's films no better than assuming none. In–Zn and In–Ga–Zn oxides read 0.45 to 0.75, and no oxide of Hf or Zr could be checked. Other temperatures are nearly unchecked, and the cold values can be much lower still, as Si₃N₄'s was at 100 K.", "cautions": ["Some of these results are doubtful; see the notes after them."], "at_300_k_w_per_m_k": 0.818, "along_x_y_and_z_at_300_k_w_per_m_k": [0.916, 0.727, 0.812], "by_temperature_w_per_m_k": {"100 K": 0.444, "150 K": 0.592, "200 K": 0.693, "250 K": 0.765, "300 K": 0.818, "400 K": 0.887, "500 K": 0.928, "600 K": 0.952}, "notes_on_the_results": {"cautions": ["In this cell, some interpolated modes away from Γ are imaginary, and are left out."]}}, "dielectric_response": {"method": "Perturbation theory in r²SCAN+rVV10 by our DFT code, on a shifted 2×2×2 mesh, with the ions' part from the harmonic modes at Γ. One soft mode can dominate that part in a cell.", "known_error": "These weren't themselves checked against measurements. In 356 oxide cells both constants were a median 2% above those of a method in VASP, whose static constant erred by about 25% against measured oxides. That one was 1.6 to 1.8 times too high for five of nine films with much La or Zr, and only 0.4 to 0.6 of the four highest measured constants, those of Nb₂O₅, SrTa₂O₆, LaLuO₃ and a bismuth borate.", "electronic_dielectric_constant": 3.02, "static_dielectric_constant": 11.9, "mean_born_charges_e": {"Al": 2.58, "O": -1.92, "Sr": 2.49, "Ti": 3.68}}, "run_times": ["r²SCAN+rVV10 relaxation, perturbation theory with a field and Allen–Feldman sums in our DFT code (97 atoms): 461 s on 16 vCPUs (AMD EPYC)."]}